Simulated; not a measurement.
{"subject": "Segregation of Zn in place of Ru to the Σ5 (310)[001] symmetric tilt boundary of RuAl (CsCl type)", "series": ["Guests in place of Ru at the Σ5 (310)[001] symmetric tilt boundary of RuAl (CsCl type), in which the guest changes", "Zn in place of Ru at the grain boundaries of RuAl (CsCl type), in which the boundary changes"], "method": "Plane-wave PAW r²SCAN, at a cutoff of 450 eV, with no spin–orbit coupling, zero-point energy or entropy. The periodic cell has 156 sites and one guest for every 0.84 nm² of the boundary, 8.9 Å from its images. Its size is fixed, and its second boundary, whose atoms are held, is 12.5 Å away. The learned potential PET-MAD proposed forms at the boundary from 50 starts. r²SCAN relaxed 7 of those forms, mostly the likeliest to be lowest. The perfect crystal, in a cell of 128 sites, was searched likewise. Throughout, the perfect crystal included, the guest replaces one Ru atom. It may prefer another sort of site, which isn't compared here. A guest beside a vacancy wasn't tried, and a large one may lie lower there. Relaxations ran to 0.015 eV/Å, looser than the program's default, on 4 k-points with a Gaussian smearing of 0.25 eV. Each energy is a single point on 26 k-points, at a smearing of 0.15 eV, with a search for lower electronic states, extrapolated to no smearing. In those the program solves a few k-points and interpolates to the rest, which isn't its default, and the search's trials take a coarser mesh. The other cells' meshes are about as dense. The other methods are such single points on r²SCAN's lowest structures, scaled to their own volume of RuAl: PBEsol (360 eV, lengths × 0.9975) and RPBE (360 eV, lengths × 1.0131). Neighbours are an element's atoms up to 1.25 times as far as its nearest. A segregation energy is a form's energy less that of the guest's lowest form in the perfect crystal, so a negative one means that the boundary binds it. Whether the guest would dissolve or precipitate isn't tested.", "known_errors": "In our tests on 6 cases in conducting compounds, twice the area moved the lowest segregation energy by 0.03 eV on average (3% of the mean size, and at most 0.05 eV), and the change in the work of separation by 0.02 eV on average (2% of the mean size, and at most 0.03 eV). Harder searches on other potentials found a form over 0.05 eV lower, in the bulk or at the boundary, in 1 of 20 random cases, and on the faces in 1 of 20. The wider cells were of NiAl, RuAl and TiN, the searches were in those, ZrN and TaN, and neither had a silicide or an antisite.", "lab_check": "Too few measurements could be compared to pass or fail our segregation energies in conducting compounds. Against the only one, a loosely measured free energy in NiAl, r²SCAN bound the guest too strongly, by 438% of the measured size.", "clean_boundary": {"method": "r²SCAN", "crystal": "CsCl type", "sigma": 5, "disorientation_deg": 36.87, "energy_J_m2": 1.424, "excess_volume_A": 0.25, "work_of_separation_J_m2": 3.66, "roomiest_hole_radius_A": 2.05, "roomiest_hole_radius_in_the_bulk_A": 1.67, "repeat_in_coincidence_cells": 1, "found_by": "A search of 759 trials on interatomic potentials, ranked by the learned PET-MAD, varied the grains' slide, the boundary's number of atoms and its repeat, at the crystal's composition. r²SCAN relaxed the lowest candidates, and this is the lowest of those that ended soundly, or the simplest that ties with it."}, "in_the_perfect_crystal": [{"form": "in place of Ru", "r²SCAN": {"site_without_the_guest": {"neighbours": "8 Al at a mean 2.58 Å and 6 Ru at a mean 2.98 Å", "Voronoi_volume_A3": 13.3}, "guest_to_neighbours_A": {"Al": [2.69, 2.69, 2.69, 2.69, 2.69, 2.69, 2.69, 2.69], "Ru": [2.91, 2.91, 2.91, 2.91, 2.91, 2.91]}, "guest_Voronoi_volume_A3": 14.2, "largest_move_of_the_host_A": 0.11, "guest_Bader_charge_e": -0.4}}], "at_the_boundary": [{"form": "in place of Ru, 0.3 Å from the plane (the roomiest site)", "such_places_per_nm2": 3.55, "r²SCAN": {"site_without_the_guest": {"neighbours": "3 Al at a mean 2.52 Å and 6 Ru at a mean 2.77 Å", "Voronoi_volume_A3": 15.1}, "guest_to_neighbours_A": {"Al": [2.41, 2.62, 2.73, 2.92], "Ru": [2.5, 2.5, 2.84, 2.84]}, "guest_Voronoi_volume_A3": 16.0, "largest_move_of_the_host_A": 0.27, "guest_Bader_charge_e": 0.0, "segregation_energy_eV": -0.52}}, {"form": "in place of Ru, 3.2 Å from the plane", "such_places_per_nm2": 3.55, "r²SCAN": {"site_without_the_guest": {"neighbours": "8 Al at a mean 2.58 Å and 7 Ru at a mean 3.12 Å", "Voronoi_volume_A3": 13.7}, "guest_to_neighbours_A": {"Al": [2.66, 2.67, 2.67, 2.67, 2.68, 2.68, 2.7, 2.7], "Ru": [2.87, 2.91, 2.91, 2.94, 3.0, 3.53, 3.53]}, "guest_Voronoi_volume_A3": 14.6, "largest_move_of_the_host_A": 0.14, "guest_Bader_charge_e": -0.33, "segregation_energy_eV": 0.36}}, {"form": "in place of Ru, 1.7 Å from the plane", "such_places_per_nm2": 3.55, "r²SCAN": {"site_without_the_guest": {"neighbours": "6 Al at a mean 2.57 Å and 7 Ru at a mean 2.86 Å", "Voronoi_volume_A3": 13.3}, "guest_to_neighbours_A": {"Al": [2.57, 2.57, 2.58, 2.58, 2.62, 2.62], "Ru": [2.58, 2.59, 2.65, 2.93, 2.95, 2.96]}, "guest_Voronoi_volume_A3": 13.3, "largest_move_of_the_host_A": 0.37, "guest_Bader_charge_e": -0.35, "segregation_energy_eV": 0.38}}, {"form": "in place of Ru, 0.6 Å from the plane", "such_places_per_nm2": 3.55, "r²SCAN": {"site_without_the_guest": {"neighbours": "8 Al at a mean 2.77 Å and 7 Ru at a mean 3.01 Å", "Voronoi_volume_A3": 14.9}, "guest_to_neighbours_A": {"Al": [2.64, 2.64, 2.69, 2.69, 2.81, 2.81], "Ru": [2.72, 2.72, 2.73, 2.95, 2.95, 3.12]}, "guest_Voronoi_volume_A3": 15.5, "largest_move_of_the_host_A": 0.13, "guest_Bader_charge_e": -0.07, "segregation_energy_eV": 0.41}}, {"form": "in place of Ru, 2.5 Å from the plane", "such_places_per_nm2": 3.55, "r²SCAN": {"site_without_the_guest": {"neighbours": "8 Al at a mean 2.58 Å and 5 Ru at a mean 3.04 Å", "Voronoi_volume_A3": 13.9}, "guest_to_neighbours_A": {"Al": [2.61, 2.61, 2.62, 2.62, 2.7, 2.7, 2.7, 2.7], "Ru": [2.77, 2.91, 2.91, 2.94, 3.12]}, "guest_Voronoi_volume_A3": 14.3, "largest_move_of_the_host_A": 0.15, "guest_Bader_charge_e": -0.47, "segregation_energy_eV": 0.41}}, {"form": "in place of Ru, 1.2 Å from the plane", "such_places_per_nm2": 3.55, "r²SCAN": {"site_without_the_guest": {"neighbours": "8 Al at a mean 2.61 Å and 7 Ru at a mean 3.18 Å", "Voronoi_volume_A3": 14.3}, "guest_to_neighbours_A": {"Al": [2.63, 2.63, 2.66, 2.66, 2.74, 2.74, 2.75, 2.75], "Ru": [2.9, 2.9, 2.9, 2.95, 3.37, 3.37]}, "guest_Voronoi_volume_A3": 15.0, "largest_move_of_the_host_A": 0.15, "guest_Bader_charge_e": -0.29, "segregation_energy_eV": 0.48}}, {"form": "in place of Ru, 2.3 Å from the plane (the tightest site)", "such_places_per_nm2": 3.55, "r²SCAN": {"site_without_the_guest": {"neighbours": "8 Al at a mean 2.52 Å and 6 Ru at a mean 3.07 Å", "Voronoi_volume_A3": 12.7}, "guest_to_neighbours_A": {"Al": [2.56, 2.56, 2.58, 2.58, 2.63, 2.63, 2.65, 2.65], "Ru": [2.67, 2.93, 2.93, 3.01, 3.02]}, "guest_Voronoi_volume_A3": 13.4, "largest_move_of_the_host_A": 0.11, "guest_Bader_charge_e": -0.62, "segregation_energy_eV": 0.89}}], "lowest_form": {"segregation_energy_eV": {"r²SCAN": -0.52, "PBEsol": -0.59, "RPBE": -0.59}, "agreement": "The methods agree on the sign. In r²SCAN, PBEsol and RPBE the boundary binds the guest. They span 0.07 eV, or 12% of the largest."}, "cohesion": {"method": "The cell is parted at the weakest cut that was found for the clean boundary (others may be as weak) by 13 Å of vacuum, with a dipole correction, and relaxed. The change in the work of separation is the guest's energy on the faces less that in its lowest form at the boundary (Rice and Wang's measure), so a positive one strengthens it and a negative one embrittles it. This is ideal brittle parting, with no plasticity, and it matters only as far as the guest gathers there. r²SCAN relaxed 1 of the potential's forms on the faces.", "lab_check": "Too few measurements could be compared to pass or fail our changes to cohesion in conducting compounds. r²SCAN had the right sign for 0 of 2 guests that mechanical tests find to strengthen NiAl's boundaries, or for 2 of 2 with the guest left where the cut finds it. No other compound was checked.", "doubts": ["Some of these results are doubtful; see the notes after them."], "with_the_guest_in_its_lowest_form_on_or_just_under_either_face": {"form": "in place of Ru, in the outermost plane of a face that ends in Ru", "r²SCAN": {"site_without_the_guest": {"neighbours": "6 Ru at a mean 2.68 Å and 2 Al at a mean 2.99 Å"}, "guest_to_neighbours_A": {"Ru": [2.57, 2.57, 2.58, 2.58, 3.04, 3.04], "Al": [2.94, 3.14]}, "largest_move_of_the_host_A": 0.13, "guest_Bader_charge_e": 0.16, "change_in_work_function_eV": 0.02, "segregation_energy_eV": -1.73}, "change_in_work_of_separation_eV_per_guest": {"r²SCAN": -1.21, "PBEsol": -1.14, "RPBE": -1.08}, "at_this_coverage": {"r²SCAN": {"J_m2": -0.23, "percent_of_the_clean_work": -6.3}}, "agreement": "The methods agree on the sign. In r²SCAN, PBEsol and RPBE it lowers the work of separation of the boundary. They span 0.13 eV, or 11% of the largest."}, "with_the_guest_left_where_that_cut_finds_it": "the same form", "notes_on_the_results": {"doubts": ["In r²SCAN, PBEsol and RPBE, on the faces, the cell without the guest is magnetic, and the guest can change its moments."]}}, "structure": {"about": "The lowest form at the boundary, relaxed in r²SCAN, in Å, from the guest outwards. The boundary is normal to z.", "cell": [[8.949, 0.0, 0.0], [0.0, 9.433, 0.0], [0.0, 0.0, 25.033]], "atoms": "Zn 0.00 0.00 0.00; Al 0.00 -1.97 -1.39; Ru 1.53 0.75 1.83; Ru -1.53 0.75 1.83; Al 0.00 1.18 -2.34; Al 0.00 2.55 0.99; Ru 1.51 -2.29 0.70; Ru -1.52 -2.30 0.70; Al 0.00 -1.12 2.70; Ru 3.16 0.17 -0.18; Ru -3.17 0.17 -0.19; Ru 1.50 2.87 -1.03; Ru -1.51 2.87 -1.03; Ru 1.49 -0.77 -3.03; Ru -1.50 -0.77 -3.03; Al 2.98 -1.95 -1.35; Al -2.98 -1.95 -1.35; Al 2.98 1.20 -2.37; Al -2.98 1.20 -2.38; Al 2.99 2.56 1.01; Al -3.00 2.56 1.01; Al 0.00 1.81 3.75; Al 2.95 -1.14 2.73; Al -2.95 -1.14 2.73; Al 0.00 -3.81 2.13; Al 0.00 -4.50 -0.39; Ru 1.49 -3.71 -2.20; Ru -1.50 -3.71 -2.20; Ru 1.49 3.67 2.71; Ru -1.49 3.67 2.71; Ru 1.48 2.07 -4.13; Ru -1.49 2.07 -4.13; Ru 1.49 -0.10 4.62; Ru -1.49 -0.10 4.62; Al 0.00 -2.65 -4.08; Al 0.00 3.85 -3.06; Ru 4.47 0.71 1.93; Ru 4.47 -2.03 0.77; Al 0.00 0.13 -4.98; Ru 1.49 -2.90 3.84; Ru -1.49 -2.90 3.84; Al 2.96 1.82 3.77; Al -2.96 1.82 3.77; Al 3.00 -3.80 2.12; Al -3.00 -3.80 2.12; Ru 4.47 2.83 -1.02; Al 2.96 -4.51 -0.40; Al -2.97 -4.51 -0.40; Ru 4.47 -0.75 -2.97; Al 2.99 -2.65 -4.07; Al -2.99 -2.65 -4.07; Al 2.98 3.85 -3.08; Al -2.99 3.85 -3.08; Al 2.98 0.13 -4.98; Al -2.99 0.13 -4.98; Al 0.00 -1.92 5.69; Ru 4.47 -3.72 -2.19; Ru 1.49 -1.72 -5.94; Ru -1.50 -1.72 -5.94; Ru 4.47 3.66 2.72; Ru 4.47 -0.10 4.62; Ru 4.47 2.07 -4.14; Ru 1.48 2.75 5.64; Ru -1.49 2.75 5.64; Al 0.00 0.83 6.51; Ru 4.47 -2.89 3.84; Al 0.00 4.60 4.69; Al 2.98 -1.92 5.70; Al -2.98 -1.92 5.70; Al 0.00 3.03 -6.01; Ru 1.49 -4.58 -4.97; Ru -1.50 -4.58 -4.97; Ru 1.49 1.10 -6.88; Ru -1.50 1.10 -6.88; Al 2.98 0.83 6.51; Al -2.99 0.83 6.51; Al 2.98 4.60 4.70; Al -2.98 4.60 4.70; Al 2.97 3.03 -6.01; Al -2.98 3.03 -6.01; Ru 4.47 -1.72 -5.93; Ru 4.47 2.75 5.63; Al 0.00 -3.65 -6.82; Ru 1.49 -0.99 7.56; Ru 1.48 -3.84 6.58; Ru -1.49 -0.99 7.56; Ru -1.49 -3.84 6.58; Al 0.00 -0.74 -7.83; Ru 4.47 -4.57 -4.97; Ru 4.47 1.10 -6.88; Al 2.98 -3.65 -6.82; Al -2.99 -3.65 -6.82; Al 2.98 -0.74 -7.83; Al 0.00 3.74 7.54; Al -2.99 -0.74 -7.83; Ru 1.49 1.81 8.38; Ru -1.50 1.81 8.38; Ru 4.47 -0.98 7.55; Ru 4.47 -3.84 6.58; Al 2.98 3.74 7.53; Al -2.99 3.74 7.53; Al 0.00 -2.91 8.45; Ru 1.49 3.94 -7.89; Ru -1.50 3.94 -7.89; Al 0.00 2.03 -8.75; Ru 1.49 -2.67 -8.68; Ru -1.50 -2.67 -8.68; Al 2.98 -2.91 8.45; Al -2.99 -2.91 8.45; Al 0.00 0.04 9.44; Al 2.98 2.03 -8.75; Al -2.99 2.03 -8.75; Ru 4.47 1.81 8.38; Ru 4.47 3.94 -7.89; Al 2.98 0.04 9.44; Al -2.99 0.04 9.44; Ru 1.49 0.18 -9.83; Ru -1.50 0.18 -9.83; Ru 4.47 -2.67 -8.69; Al 0.00 2.70 10.16; Al 0.00 -1.80 -10.41; Ru 1.49 -1.83 10.33; Ru -1.50 -1.83 10.33; Ru 1.49 4.66 9.50; Ru -1.50 4.66 9.50; Al 0.00 -4.46 -9.74; Ru 4.47 0.18 -9.83; Al 2.98 2.70 10.16; Al -2.99 2.70 10.16; Al 2.98 -1.80 -10.41; Al -2.99 -1.80 -10.41; Al 2.98 -4.46 -9.74; Al -2.99 -4.46 -9.74; Ru 1.49 3.14 -10.68; Ru -1.50 3.14 -10.68; Ru 4.47 -1.83 10.33; Ru 4.47 4.66 9.50; Al 0.00 1.32 -11.51; Ru 1.49 1.04 11.50; Ru -1.50 1.04 11.50; Al 0.00 -3.59 11.15; Al 2.98 1.32 -11.51; Al -2.99 1.32 -11.51; Ru 4.47 3.14 -10.68; Al 2.98 -3.59 11.15; Al -2.99 -3.59 11.15; Al 0.00 -1.00 12.10; Ru 1.49 -3.53 -11.76; Ru -1.50 -3.53 -11.76; Ru 4.47 1.04 11.50; Al 2.98 -1.00 12.10; Al -2.99 -1.00 12.10; Ru 0.00 3.76 12.36; Ru 4.47 -3.53 -11.76; Ru 2.98 3.76 12.36; Ru -2.99 3.76 12.36"}, "run_times": ["relaxations with the learned potential PET-MAD, which propose the guest's sites, 3 runs (128 to 156 atoms): 36 to 183 s each on 16 vCPUs (AMD EPYC).", "r²SCAN relaxation, 11 runs (128 to 156 atoms): 93 to 404 s each on 8 vCPUs (AMD EPYC, Intel Xeon).", "r²SCAN single point, with a search for lower electronic states, in the DFT code (128 atoms): 162 s on 16 vCPUs (AMD EPYC).", "r²SCAN single point, with a search for lower electronic states, in the DFT code, 10 runs (128 to 156 atoms): 41 to 248 s each on one H200.", "PBEsol stresses of the perfect crystal, for its lattice, in the DFT code (2 atoms): 5 s on 16 vCPUs (AMD EPYC).", "PBEsol single point, with a search for lower electronic states, in the DFT code (128 atoms): 17 s on one H100.", "PBEsol single point, with a search for lower electronic states, in the DFT code, 5 runs (128 to 156 atoms): 17 to 104 s each on one H200.", "RPBE stresses of the perfect crystal, for its lattice, in the DFT code (2 atoms): 5 s on 16 vCPUs (AMD EPYC).", "RPBE single point, with a search for lower electronic states, in the DFT code, 4 runs (128 to 156 atoms): 24 to 67 s each on one H200.", "RPBE single point, with a search for lower electronic states, in the DFT code, 2 runs (128 to 156 atoms): 20 to 21 s each on one H100.", "r²SCAN single point, with a search for lower electronic states, in the DFT code (156 atoms): 45 s on one H100.", "r²SCAN relaxation, in which at least one calculation stopped for want of memory: 240 s on 8 vCPUs (AMD EPYC).", "r²SCAN relaxation, 2 runs (156 atoms): 448 to 925 s each on 16 vCPUs (AMD EPYC).", "r²SCAN relaxation, 2 runs (156 atoms): 23 to 31 s each on one H200.", "r²SCAN single point, with a search for lower electronic states, in the DFT code (156 atoms): 3,758 s on 32 vCPUs (AMD EPYC)."]}